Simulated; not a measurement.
{"formula": "La6CoRh2Ir", "space_group": "R3", "property": "plasma frequency and Fermi velocity", "method": {"name": "r²SCAN", "program": "The DFT code and BoltzTraP2 26.3.1", "known_error": "In our tests on 28 metals, its plasma frequencies missed the measured ones by 13% in the median and were mostly too high, most of all in the magnets Fe and FeSn, at 1.7 and 2.6 times the measured."}, "notes": ["BoltzTraP2 interpolated the bands from 980 irreducible k-points. The sums over the Fermi surface are at 300 K, without spin–orbit coupling. The plasma frequency is Drude's, unscreened. All electrons are taken to have one mean free path λ, which isn't calculated. Correlations that make electrons heavier are left out.", "The remaining notes are on the crystal's structure and ground state.", "r²SCAN puts the magnetic metals Cr, Fe and Co too low in energy beside many of their compounds, so one that has been made can seem unstable, most of all where that element is among its competing phases."], "structure": {"cell": {"a": 7.153, "c": 19.581}, "sites": [["La", "9b", -0.0006, 0.3235, 0], ["La", "9b", 0.0015, 0.6632, 0.832], ["Co", "3a", 0, 0, 0.0893], ["Rh", "3a", 0, 0, 0.2475], ["Rh", "3a", 0, 0, 0.7453], ["Ir", "3a", 0, 0, 0.585]], "relaxed_in": "r²SCAN", "starting_structure": "a calculated one from the Alexandria database"}, "values": {"plasma_frequency_eV": 2.46, "rms_fermi_velocity_1e5_m_per_s": 3.75, "resistivity_times_mean_free_path_1e-16_ohm_m2": 32.4, "lowest_plasma_frequency_eV": 2.34, "highest_plasma_frequency_eV": 2.7, "resistivity_times_mean_free_path_along_best_axis_1e-16_ohm_m2": 27.0, "resistivity_times_mean_free_path_along_worst_axis_1e-16_ohm_m2": 36.0}, "ground_state": {"method": "r²SCAN", "program": "dft", "energy_above_hull_meV_per_atom": 80, "magnetic_order": "none"}, "notes_on_the_results": {"notes": ["The plasma frequency is 2.34 eV in the ab plane and 2.70 along c, with a root mean square of 2.46. On their own k-mesh, these sums have 0.48 states per eV and atom at the Fermi level.", "The resistivity times λ is 36.0 × 10⁻¹⁶ Ω m² in the ab plane and 27.0 along c, with a harmonic mean of 32.4."]}, "run_times": {"this_property": ["r²SCAN single point with band energies, 7 runs (10 atoms, 196 k-points): from 18 s (bands at 56 k-points) to 79 s (bands at 980 k-points) on 16 vCPUs (AMD EPYC), summing to 5.8 min.", "BoltzTraP2, band interpolation and Boltzmann transport, 4 runs (10 atoms, 6 bands): from 2 s (56 irreducible k-points) to 5 s (980 irreducible k-points) on 4 vCPUs (Intel Xeon), summing to 13 s.", "Together these used 94 vCPU-minutes."]}}